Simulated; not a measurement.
{"formula": "Co2Ni6Pt", "space_group": "C2/m", "property": "magnetic ground state among collinear orders", "method": {"name": "r²SCAN", "program": "dft", "known_error": "On metals of V to Ni other than oxides and halides in our tests, it told rightly whether a magnet has a net moment or is an antiferromagnet in 82 of 96, made strong magnets' net moments 14% too large on average, and gave moments to 13 of 22 that have no magnetic order. Its competing phases and elements may have used any of our builds. Put on one zero, their energies agreed within 0.13 meV per atom in nine of ten, but about one magnetic run in fifty ended in another state."}, "notes": ["The moments are spins alone, and a site's is that within a sphere whose radius is about 0.4 of its atom's shortest bond.", "A label such as Ni1 counts that element's sites, in the structure's order.", "The values with spin–orbit coupling rest on a further run, with no atom moved and the spins started along c. All the others leave it out.", "Moments that are too large can reverse the polarisation's sign, as they do in iron.", "r²SCAN puts the magnetic metals Cr, Fe and Co too low in energy beside many of their compounds, so one that has been made can seem unstable, most of all where that element is among its competing phases.", "In our tests r²SCAN made most magnetic metals' net moments too large, a few by over half. A weak moment can be several times too large, and even a large one may not be real."], "caution": "Some of these results are doubtful; see the notes after them.", "values": {"magnetic_order": "ferromagnetic", "kind_of_order_is_decided_in_this_method": true, "net_moment_μB_per_formula_unit": 8.61, "magnetisation_T": 1.0, "site_moments_μB": {"Co": 2.01, "Ni1": 0.81, "Ni2": 0.83, "Ni3": 0.83, "Pt": 0.36}, "spin_polarisation_at_fermi_level_percent": -70, "with_spin_orbit": {"sizes_of_spin_moments_μB": {"Co": 2.0, "Ni": 0.81, "Pt": 0.36}, "net_spin_moment_μB_per_formula_unit": 8.54}, "without_it_on_the_same_k_points": {"sizes_of_spin_moments_μB": {"Co": 2.01, "Ni": 0.82, "Pt": 0.36}, "net_spin_moment_μB_per_formula_unit": 8.57}, "list_of_orders": [{"order": "parallel spins", "energy_meV_per_magnetic_atom": 0}, {"order": "spins opposed in none of the Co–Ni2 pairs at 2.43 Å, none of the Ni1–Ni1 pairs at 2.44 Å, all of the Ni3–Ni3 pairs at 2.57 Å and none of the Co–Co pairs at 5.46 Å", "energy_meV_per_magnetic_atom": 41}, {"order": "spins opposed in all of the Co–Ni2 pairs at 2.43 Å, all of the Ni1–Ni1 pairs at 2.44 Å, none of the Ni3–Ni3 pairs at 2.57 Å and all of the Co–Co pairs at 5.46 Å (0.3 to 0.9 μB on Ni)", "energy_meV_per_magnetic_atom": 61}]}, "structure": {"cell": {"a": 7.983, "b": 3.515, "c": 7.57, "beta": 108.65}, "sites": [["Co", "4i", 0.3252, 0, 0.766], ["Ni", "4i", 0.0007, 0, 0.3389], ["Ni", "4i", 0.3329, 0, 0.4479], ["Ni", "4i", 0.3336, 0, 0.1197], ["Pt", "2a", 0, 0, 0]], "relaxed_in": "r²SCAN", "starting_structure": "a calculated one from the Alexandria database"}, "ground_state": {"method": "r²SCAN", "program": "dft", "energy_above_hull_meV_per_atom": 29}, "notes_on_the_results": {"notes": ["By their coarse meshes of k-points, the list's energies can be several meV off.", "The polarisation is averaged over about 0.1 eV, and is negative since it favours the minority spin.", "This is the lowest state found from 42 collinear starts. The list's distances and energies, per Co or Ni atom, are from rougher runs with fewer k-points, on the structure relaxed from parallel spins. With the two compared states relaxed and with the full k-points, the best other state lies 36 meV per Co or Ni atom higher. The list leaves out further states, from +77 up."]}}